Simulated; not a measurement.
{"formula": "Fr4TeSe", "space_group": "P4/mmm", "property": "spin–orbit splittings at the band edges", "method": {"name": "r²SCAN with spin–orbit coupling", "program": "dft", "known_error": "In our tests on 11 semiconductors with no atom heavier than tellurium, r²SCAN's split-off energies were typically 5% under the measured ones (in Carrier and Wei, arXiv:cond-mat/0403409), while its gaps are usually too narrow, and its spin splittings have had only one test against measurement (Sakano et al., arXiv:1205.3005)."}, "notes": ["The bands, and so the gap, were made self-consistent with spin–orbit coupling, with no atom moved.", "The crystal has an inversion, which with time reversal keeps every level twofold, so no band's spins are split.", "The remaining notes are on the crystal's structure and ground state.", "Nearly all the compounds of Fr from which the hull is built are copies of like elements' compounds, so a missing competing phase is likelier than usual.", "The gap in r²SCAN+rVV10 is typically 20 to 30% too narrow, by our tests."], "structure": {"cell": {"a": 6.161, "c": 8.822}, "sites": [["Fr", "4i", 0, 0.5, 0.2629], ["Te", "1a", 0, 0, 0], ["Se", "1d", 0.5, 0.5, 0.5]], "relaxed_in": "r²SCAN+rVV10", "starting_structure": "a guess, made by putting other elements into another crystal's structure, with its cell estimated from like compounds, by learned potentials and a fit to DFT's volumes"}, "values": {"r²SCAN_gap_without_the_coupling_eV": 1.66, "r²SCAN_gap_with_the_coupling_eV": 1.64, "valence_top_at": "M", "conduction_bottom_at": "Γ", "valence_spin_splitting_meV": 0, "valence_spin_splitting_coefficient_α_eV_Å": 0, "conduction_spin_splitting_meV": 0, "conduction_spin_splitting_coefficient_α_eV_Å": 0}, "ground_state": {"method": "r²SCAN+rVV10", "program": "dft", "energy_above_hull_meV_per_atom": 28, "magnetic_order": "none"}, "notes_on_the_results": {"notes": ["Without the coupling, neither edge is a threefold level that lies clear of the other bands, so no split-off energy is given."]}, "run_times": {"this_property": ["r²SCAN single point, 2 runs (6 atoms): 19 s (36 k-points) and 36 s (108 k-points) on 4 vCPUs (Intel Xeon).", "r²SCAN single point with band energies, 2 runs (6 atoms, 36 k-points): 20 s (bands at 19 k-points) and 25 s (bands at 42 k-points) on 4 vCPUs (Intel Xeon).", "r²SCAN+SOC single point with band energies (6 atoms, 36 k-points, with a search for the band edges over many further k-points): 2.6 min on 16 vCPUs (Intel Xeon).", "Together these used 49 vCPU-minutes."]}}